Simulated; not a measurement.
{"material": "amorphous Zr₄₈Si₂₆Hf₁₇La₉ oxide", "family": "amorphous high-κ oxides", "design": {"base": "Zr", "second": "La", "second_percent": 9, "third": "Hf", "third_percent": 17, "fourth": "Si", "fourth_percent": 26, "nitrogen": 0}, "nominal_atomic_percent": {"Hf": 5.75, "La": 3.05, "O": 66.16, "Si": 8.8, "Zr": 16.24}, "method": "One cell of this glass, which learned potentials quenched from the melt and DFT then relaxed. One cell's values scatter about the glass's. Springs kept the hot anions from pairing. So fast a quench leaves more disorder than a real glass has, and the composition may really crystallise or unmix. VASP then calculated the cells in r²SCAN+rVV10 at one k-point, without spin. A learned potential proposes how the ions follow a strain or a field, and directions in which it slides are pinned. That can leave one cell's modulus a fifth too high. The moduli are Voigt's averages, an upper bound. Neighbours are counted within 1.32 times the cation's usual distance to its three nearest anions, and their means are over the cations. The mean bond length averages each kind of bond's median. The formation energy is from the elements' crystals and molecules, with no correction. The electrons' responses are plain r²SCAN's. The spectrum is of independent electrons on a finer mesh, with the empty bands raised by HSE06's shift. Tauc's line is fitted where α is 30,000 to 200,000 per cm, and no gap is given where it ends well below the cells' lowest transitions. The index is at 633 nm, from ε∞ in a finite field, with that spectrum's dispersion.", "check_against_measurements": {"summary": "Against measurements on dense films and bulk glasses of oxides and oxynitrides, this method's mean error, and its root-mean-square error in a change, were: density 1% low and 5% (45 cases); Young's modulus 18% low and 21% (29 cases); index 1% high and 3% (34 cases); dielectric constant κ 3% low and 37% (76 cases); Tauc gap 13% low and 23% (31 cases, and 1 with no value). Over amorphous materials of all sorts, they were 1% high and 2% for 50 bond lengths, and 1% high and 13% for 53 coordination numbers. No formation energy or thermal conductivity was compared.", "properties": {"density": {"bar": "met", "least_change_taken_as_resolved": "12%"}, "Young's modulus": {"bar": "missed, with an error in a change of 21% (23% among films), against a bar of 11% and 64% for predicting no change", "least_change_taken_as_resolved": "26%"}, "refractive index": {"bar": "missed, with an error in a change of 4.1% among films, against a bar of 3.5% and 19% for predicting no change", "least_change_taken_as_resolved": "7%"}, "dielectric constant κ": {"bar": "missed, with an error in a change of 37% (45% among films), against a bar of 15% and 90% for predicting no change", "least_change_taken_as_resolved": "57%"}, "Tauc gap": {"bar": "missed, with an error in a change of 23%, against a bar of 9% and 39% for predicting no change", "least_change_taken_as_resolved": "26%"}, "mean bond length": {"bar": "missed, with an error in a change of 2.7% among films, against a bar of 2% and 22% for predicting no change", "least_change_taken_as_resolved": "4%"}, "mean coordination number": {"bar": "missed, with an error in a change of 13% (15% among films), against a bar of 10% and 69% for predicting no change", "least_change_taken_as_resolved": "17%"}}}, "known_limit": "In the comparison with measurements, five of nine films with much La or Zr had a calculated κ of 1.6 to 1.8 times the measured one, though two of LaLuO₃ had a third too little. So a rise in κ that comes from adding either may not be real.", "atoms_in_the_cell": {"Hf": 6, "La": 4, "O": 66, "Si": 8, "Zr": 16}, "density_g_per_cm3": 5.594, "youngs_modulus_gpa": 102.562, "mean_coordination": 5.706, "mean_bond_length_angstrom": 2.079, "formation_energy_ev_per_atom": -3.512, "static_dielectric_constant": 16.44, "refractive_index": 2.0, "tauc_gap_ev": 5.506, "bulk_modulus_gpa": 99.219, "shear_modulus_gpa": 38.623, "electronic_dielectric_constant": 3.887, "hse06_gap_between_levels_at_gamma_ev": 5.163, "failures": [], "structure_from_the_learned_potential": {"cubic_cell_side_angstrom": 10.92, "positions_angstrom": {"Hf": [[7.943, 5.937, 0.139], [0.564, 2.858, 2.366], [2.964, 7.767, 7.038], [5.001, 8.102, 4.523], [10.58, 1.73, 5.339], [5.115, 0.715, 7.517]], "La": [[0.54, 10.353, 7.984], [3.281, 1.823, 10.656], [1.093, 4.977, 5.259], [8.784, 8.94, 2.212]], "O": [[8.473, 2.582, 5.492], [1.052, 1.799, 0.745], [1.837, 6.482, 10.053], [10.717, 7.731, 1.238], [9.346, 9.327, 8.335], [8.792, 5.8, 3.924], [5.734, 4.371, 8.288], [0.102, 3.201, 6.96], [9.001, 8.823, 4.732], [6.66, 2.063, 1.886], [4.017, 2.136, 8.275], [5.97, 3.0, 10.454], [9.567, 2.363, 1.763], [9.532, 5.196, 0.99], [6.413, 0.867, 9.179], [3.969, 6.425, 8.678], [3.023, 4.577, 3.773], [4.342, 3.485, 1.546], [4.937, 6.615, 3.108], [5.825, 2.454, 6.236], [6.527, 3.853, 3.94], [7.626, 4.746, 6.584], [4.511, 8.372, 10.453], [10.743, 4.931, 9.506], [6.357, 6.614, 9.642], [1.289, 8.816, 6.292], [6.92, 0.961, 4.075], [7.842, 7.332, 7.422], [3.954, 9.797, 3.618], [1.991, 6.022, 7.342], [6.424, 9.46, 4.218], [4.886, 7.904, 6.595], [3.8, 10.732, 6.318], [2.429, 4.019, 9.057], [7.505, 7.1, 1.744], [2.804, 3.082, 5.869], [4.376, 5.817, 0.298], [4.167, 1.522, 3.9], [8.237, 0.114, 10.755], [7.734, 2.64, 8.01], [4.786, 5.201, 5.877], [10.142, 5.818, 6.717], [2.351, 9.825, 0.147], [4.716, 0.406, 0.96], [4.299, 10.595, 9.332], [7.065, 9.206, 9.243], [8.072, 4.414, 9.613], [8.92, 7.304, 9.944], [2.258, 7.187, 1.866], [2.492, 8.865, 8.639], [1.315, 9.475, 3.699], [9.542, 0.386, 6.599], [9.392, 0.752, 3.951], [6.742, 6.897, 5.051], [10.537, 3.453, 4.115], [1.761, 1.059, 9.006], [0.225, 7.103, 4.536], [10.006, 1.13, 9.211], [1.418, 4.57, 1.601], [6.741, 9.892, 1.646], [6.952, 10.822, 6.871], [1.298, 0.866, 6.231], [1.234, 1.503, 3.724], [6.775, 4.648, 1.391], [10.613, 10.278, 1.288], [2.837, 7.555, 4.922]], "Si": [[6.776, 3.548, 9.149], [7.29, 3.139, 6.435], [3.358, 9.408, 9.885], [1.318, 8.242, 4.762], [2.44, 5.6, 8.876], [5.898, 3.298, 1.151], [4.838, 6.799, 10.081], [8.248, 8.186, 8.767]], "Zr": [[4.462, 3.533, 4.805], [2.751, 0.335, 4.642], [8.269, 0.258, 8.533], [8.056, 10.576, 5.209], [9.694, 4.415, 8.044], [0.347, 5.909, 0.434], [8.105, 2.42, 3.359], [3.396, 5.559, 2.044], [6.019, 6.043, 7.151], [6.176, 10.409, 10.695], [5.498, 0.096, 2.887], [1.311, 8.954, 1.65], [2.117, 2.477, 7.661], [6.92, 5.772, 3.27], [8.914, 6.935, 5.503], [10.051, 0.979, 0.297]]}}, "structure_relaxed_by_dft": {"cubic_cell_side_angstrom": 10.903, "positions_angstrom": {"Hf": [[7.836, 5.745, 0.073], [0.605, 2.97, 2.314], [2.899, 7.659, 6.991], [5.017, 8.107, 4.615], [10.596, 1.751, 5.233], [5.148, 0.809, 7.42]], "La": [[0.516, 10.225, 7.889], [3.224, 1.642, 10.553], [0.768, 5.193, 5.062], [8.955, 8.506, 2.38]], "O": [[8.54, 2.656, 5.312], [1.12, 1.843, 0.73], [1.637, 6.435, 9.802], [10.901, 7.737, 1.098], [9.213, 9.419, 8.411], [8.769, 6.207, 3.884], [5.749, 4.118, 8.31], [0.184, 3.26, 6.778], [9.06, 8.823, 4.981], [6.629, 2.034, 1.855], [4.001, 2.136, 8.294], [5.324, 3.109, 10.748], [9.624, 2.362, 1.709], [9.46, 5.254, 1.094], [6.459, 1.528, 9.134], [3.869, 6.214, 8.648], [2.782, 4.648, 3.939], [4.434, 3.701, 2.28], [4.953, 6.613, 3.206], [5.951, 2.403, 6.211], [6.656, 3.854, 3.952], [7.634, 4.748, 6.63], [4.349, 8.185, 10.394], [10.425, 4.812, 9.506], [6.189, 6.382, 9.698], [1.224, 8.687, 6.211], [6.966, 0.945, 4.091], [7.626, 7.402, 7.57], [4.078, 9.779, 3.703], [1.944, 5.875, 7.174], [6.55, 9.36, 4.24], [4.829, 7.792, 6.66], [3.876, 10.739, 6.292], [2.226, 3.893, 8.955], [7.39, 7.028, 1.656], [3.1, 2.509, 5.706], [4.106, 5.669, 0.358], [4.319, 1.484, 3.734], [8.247, 0.521, 10.583], [8.248, 2.602, 7.722], [4.754, 5.007, 5.906], [10.02, 5.87, 6.685], [2.423, 9.927, 0.005], [4.756, 0.315, 1.015], [4.535, 10.57, 9.31], [6.959, 9.225, 9.504], [7.75, 3.941, 9.927], [8.797, 7.244, 9.96], [2.489, 7.477, 1.968], [2.598, 8.916, 8.507], [1.47, 9.683, 3.667], [9.57, 0.451, 6.566], [9.428, 0.708, 3.925], [6.635, 6.788, 5.174], [10.423, 3.497, 3.959], [1.862, 0.924, 8.822], [0.369, 7.28, 4.086], [10.233, 1.102, 9.169], [1.387, 4.733, 1.575], [7.036, 9.963, 1.642], [6.995, 10.829, 6.991], [1.259, 0.799, 6.157], [1.285, 1.657, 3.687], [6.726, 4.63, 1.464], [10.555, 10.23, 1.287], [2.905, 7.621, 4.88]], "Si": [[6.379, 3.195, 9.444], [7.401, 3.118, 6.374], [3.484, 9.405, 9.774], [1.42, 8.354, 4.612], [2.312, 5.462, 8.734], [5.758, 3.336, 1.416], [4.66, 6.616, 10.112], [8.131, 8.273, 8.885]], "Zr": [[4.462, 3.498, 4.57], [2.837, 0.489, 4.643], [8.396, 0.59, 8.457], [8.079, 10.58, 5.248], [9.619, 4.275, 7.891], [0.221, 5.888, 0.29], [8.159, 2.377, 3.276], [3.311, 5.697, 2.222], [5.887, 5.854, 7.249], [6.38, 10.64, 10.801], [5.596, 10.903, 2.912], [1.416, 9.083, 1.573], [2.146, 2.364, 7.499], [6.905, 5.791, 3.269], [8.634, 7.017, 5.717], [10.15, 0.974, 0.292]]}}, "run_times": ["melt and quench on the learned potential PET-MAD-S 1.6 (with VASP's single points, to correct its pressure), 6 runs (98 to 103 atoms): 6,581 to 9,302 s each on 4 vCPUs (AMD EPYC).", "r²SCAN+rVV10 relaxation in VASP, 6 runs (98 to 103 atoms): 290 to 2,246 s each on 16 vCPUs (AMD EPYC, Intel Xeon).", "r²SCAN response to a field in VASP, 4 runs (98 to 101 atoms): 1,763 to 2,628 s each on 16 vCPUs (AMD EPYC).", "r²SCAN+rVV10 force constants in VASP, 4 runs (98 to 101 atoms): 487 to 1,350 s each on 16 vCPUs (AMD EPYC, Intel Xeon).", "r²SCAN+rVV10 elastic constants in VASP, 6 runs (98 to 103 atoms): 838 to 2,016 s each on 16 vCPUs (AMD EPYC, Intel Xeon).", "HSE06 levels in VASP, 4 runs (98 to 101 atoms): 225 to 416 s each on 16 vCPUs (AMD EPYC).", "r²SCAN optical spectrum in VASP, 4 runs (98 to 101 atoms): 679 to 1,028 s each on 16 vCPUs (AMD EPYC)."]}